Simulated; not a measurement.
{"material": "amorphous Ta₉₃W₇ oxide", "family": "optical oxide films and glasses", "design": {"base": "Ta", "second": "W", "second_percent": 7, "third": null, "third_percent": 0, "fourth": null, "fourth_percent": 0}, "nominal_atomic_percent": {"O": 71.71, "Ta": 26.31, "W": 1.98}, "method": "One cell of this glass, which learned potentials quenched from the melt and DFT then relaxed. One cell's values scatter about the glass's. Springs kept the hot anions from pairing. So fast a quench leaves more disorder than a real glass has, and the composition may really crystallise or unmix. VASP then calculated the cells in r²SCAN+rVV10 at one k-point, without spin. A cell counts as relaxed if no force is over 0.15 eV/Å. A learned potential proposes how the ions follow a strain or a field, and directions in which it slides are pinned. That can leave one cell's modulus a fifth too high. The moduli are Voigt's averages, an upper bound. Neighbours are counted within 1.32 times the cation's usual distance to its three nearest anions, and their means are over the cations. The mean bond length averages each kind of bond's median. The formation energy is from the elements' crystals and molecules, whose runs had their own cutoff and k-meshes, with no correction. The electrons' responses are plain r²SCAN's. The spectrum is of independent electrons on a finer mesh, with the empty bands raised by HSE06's shift. Tauc's line is fitted where α is 30,000 to 200,000 per cm, and no gap is given where it ends well below the cells' lowest transitions. The index is at 633 nm, from ε∞ in a finite field, with that spectrum's dispersion.", "check_against_measurements": {"summary": "Against measurements on dense films and bulk glasses of oxides and oxynitrides, this method's mean error, and its root-mean-square error in a change, were: density 1% low and 5% (45 cases); Young's modulus 18% low and 21% (29 cases); index 1% high and 3% (34 cases); dielectric constant κ 3% low and 37% (76 cases); Tauc gap 13% low and 23% (31 cases, and 1 with no value). Over amorphous materials of all sorts, they were 1% high and 2% for 50 bond lengths, and 1% high and 13% for 53 coordination numbers. No formation energy or thermal conductivity was compared.", "properties": {"density": {"bar": "met", "least_change_taken_as_resolved": "12%"}, "Young's modulus": {"bar": "missed, with an error in a change of 21% (23% among films), against a bar of 11% and 64% for predicting no change", "least_change_taken_as_resolved": "26%"}, "refractive index": {"bar": "missed, with an error in a change of 4.1% among films, against a bar of 3.5% and 19% for predicting no change", "least_change_taken_as_resolved": "7%"}, "dielectric constant κ": {"bar": "missed, with an error in a change of 37% (45% among films), against a bar of 15% and 90% for predicting no change", "least_change_taken_as_resolved": "57%"}, "Tauc gap": {"bar": "missed, with an error in a change of 23%, against a bar of 9% and 39% for predicting no change", "least_change_taken_as_resolved": "26%"}, "mean bond length": {"bar": "missed, with an error in a change of 2.7% among films, against a bar of 2% and 22% for predicting no change", "least_change_taken_as_resolved": "4%"}, "mean coordination number": {"bar": "missed, with an error in a change of 13% (15% among films), against a bar of 10% and 69% for predicting no change", "least_change_taken_as_resolved": "17%"}}}, "atoms_in_the_cell": {"O": 71, "Ta": 26, "W": 2}, "density_g_per_cm3": 7.343, "youngs_modulus_gpa": 90.793, "mean_coordination": 5.75, "mean_bond_length_angstrom": 1.956, "formation_energy_ev_per_atom": -2.955, "static_dielectric_constant": 19.13, "refractive_index": 2.099, "tauc_gap_ev": 4.538, "bulk_modulus_gpa": 67.632, "shear_modulus_gpa": 35.57, "electronic_dielectric_constant": 4.211, "hse06_gap_between_levels_at_gamma_ev": 4.45, "failures": [], "structure_from_the_learned_potential": {"cubic_cell_side_angstrom": 11.259, "positions_angstrom": {"O": [[1.548, 1.919, 4.35], [2.263, 8.951, 0.737], [2.746, 10.751, 5.779], [7.28, 10.718, 6.701], [2.671, 3.828, 2.455], [6.506, 6.233, 6.444], [9.718, 8.001, 0.866], [8.325, 2.974, 10.831], [0.427, 8.004, 2.589], [10.918, 0.508, 5.392], [5.064, 10.971, 2.763], [9.604, 0.881, 9.658], [0.746, 6.783, 10.964], [5.421, 1.045, 5.705], [11.128, 10.071, 11.253], [8.558, 9.664, 10.329], [10.348, 8.448, 8.702], [6.399, 3.644, 1.406], [4.982, 9.395, 4.903], [0.22, 10.887, 2.682], [3.03, 0.903, 9.371], [5.471, 4.823, 8.309], [2.425, 9.127, 7.569], [2.534, 0.506, 0.941], [2.886, 7.707, 5.134], [0.739, 5.185, 3.986], [2.696, 10.342, 3.2], [9.099, 3.401, 2.544], [9.337, 6.939, 3.889], [7.245, 2.103, 3.346], [4.688, 2.521, 3.259], [6.54, 11.24, 9.389], [1.089, 3.978, 6.406], [7.44, 7.343, 8.806], [7.3, 9.602, 1.659], [10.346, 2.446, 7.528], [6.821, 7.75, 3.947], [4.099, 2.645, 0.309], [8.171, 4.276, 8.343], [0.71, 9.489, 4.957], [9.141, 4.878, 5.593], [0.153, 7.061, 5.597], [6.367, 8.603, 10.826], [8.78, 7.344, 6.479], [0.622, 1.515, 10.816], [10.733, 5.68, 7.645], [9.265, 6.422, 10.097], [7.346, 4.893, 3.956], [9.308, 0.948, 1.252], [9.425, 9.552, 4.615], [0.761, 10.724, 8.784], [1.753, 1.384, 7.103], [7.646, 1.932, 8.097], [7.214, 10.835, 4.15], [9.643, 10.658, 7.389], [8.633, 1.621, 5.322], [6.819, 0.923, 0.84], [4.704, 7.971, 7.312], [4.792, 8.496, 1.845], [4.862, 6.762, 9.991], [10.545, 3.921, 9.894], [0.236, 4.56, 1.431], [4.497, 5.601, 1.365], [5.284, 2.293, 7.963], [2.001, 3.818, 10.565], [7.102, 6.59, 0.766], [10.609, 3.245, 4.668], [0.316, 2.146, 2.021], [4.424, 10.743, 7.737], [6.829, 3.442, 5.884], [4.801, 10.547, 0.115]], "Ta": [[2.472, 1.851, 10.808], [6.677, 10.555, 11.116], [8.541, 3.352, 4.352], [8.272, 7.772, 10.961], [11.072, 0.591, 1.089], [1.325, 11.09, 4.281], [9.24, 2.686, 9.127], [5.993, 0.478, 7.62], [4.536, 3.701, 1.743], [0.508, 4.848, 10.945], [0.999, 3.499, 3.129], [5.322, 7.108, 0.522], [11.082, 5.177, 5.696], [0.383, 8.334, 0.753], [10.203, 10.377, 9.134], [7.898, 2.447, 1.302], [3.496, 10.163, 1.487], [8.87, 11.039, 5.643], [7.773, 6.43, 4.956], [9.461, 6.909, 8.169], [10.74, 8.166, 4.252], [5.785, 6.726, 8.172], [2.435, 11.001, 7.837], [5.748, 1.102, 3.927], [6.316, 9.407, 3.228], [0.357, 2.18, 6.183]], "W": [[3.649, 8.915, 6.035], [6.623, 3.528, 7.612]]}}, "structure_relaxed_by_dft": {"cubic_cell_side_angstrom": 11.197, "positions_angstrom": {"O": [[1.516, 1.921, 4.225], [2.38, 8.812, 0.827], [2.833, 10.663, 5.778], [7.305, 10.829, 6.757], [2.627, 4.06, 2.678], [6.534, 5.708, 6.602], [9.733, 7.94, 0.878], [8.041, 2.879, 10.585], [0.474, 8.009, 2.654], [10.759, 0.495, 5.272], [5.105, 10.921, 2.734], [9.439, 0.69, 9.338], [0.802, 6.795, 10.909], [5.346, 0.979, 5.656], [11.139, 9.992, 0.038], [8.542, 9.757, 10.405], [9.737, 8.116, 9.108], [6.241, 3.619, 1.344], [5.045, 9.368, 4.878], [0.267, 10.977, 2.707], [2.836, 1.148, 9.216], [5.312, 4.798, 8.478], [2.628, 9.059, 7.6], [2.441, 0.37, 0.717], [2.944, 7.663, 5.101], [0.541, 5.247, 3.866], [2.733, 10.406, 3.185], [8.951, 3.561, 2.365], [9.545, 6.71, 4.277], [7.241, 2.104, 3.23], [4.643, 2.521, 3.274], [6.524, 0.186, 9.381], [0.966, 3.997, 6.119], [7.364, 6.96, 9.055], [7.369, 9.576, 1.719], [10.195, 2.444, 7.373], [6.977, 7.75, 4.145], [3.78, 2.719, 0.445], [8.207, 4.434, 8.206], [0.746, 9.524, 5.03], [9.146, 4.658, 5.636], [0.332, 7.189, 5.776], [6.489, 8.572, 10.795], [8.711, 7.073, 6.727], [0.444, 1.338, 10.496], [10.84, 5.568, 7.694], [9.47, 6.003, 10.307], [7.366, 4.951, 3.927], [9.399, 1.169, 1.199], [9.35, 9.437, 4.496], [0.744, 10.431, 8.678], [1.577, 1.267, 6.911], [7.512, 2.161, 7.891], [7.241, 10.835, 4.163], [9.652, 10.215, 7.208], [8.55, 1.638, 5.283], [6.825, 0.887, 0.922], [4.903, 7.859, 7.177], [4.939, 8.446, 1.988], [4.722, 6.912, 10.047], [10.375, 3.669, 9.8], [0.033, 4.567, 1.396], [4.523, 5.654, 1.412], [5.2, 2.52, 7.661], [1.667, 3.893, 10.434], [7.192, 6.555, 0.741], [10.503, 3.008, 4.288], [0.888, 2.191, 1.59], [4.414, 10.854, 7.823], [6.725, 3.337, 5.637], [4.838, 10.408, 0.096]], "Ta": [[2.185, 2.01, 10.701], [6.741, 10.549, 11.037], [8.502, 3.312, 4.226], [8.395, 7.776, 10.799], [11.102, 0.583, 1.017], [1.409, 11.134, 4.291], [9.111, 2.51, 9.003], [5.963, 0.679, 7.574], [4.399, 3.756, 1.819], [0.128, 4.954, 10.827], [0.883, 3.549, 2.98], [5.43, 7.127, 0.638], [10.972, 5.406, 5.596], [0.485, 8.297, 0.797], [10.104, 10.094, 8.98], [7.797, 2.524, 1.205], [3.509, 10.199, 1.432], [8.823, 10.983, 5.545], [7.79, 6.336, 5.098], [9.247, 6.195, 8.319], [10.803, 8.219, 4.328], [5.637, 6.64, 8.397], [2.425, 10.969, 7.799], [5.747, 1.111, 3.893], [6.371, 9.327, 3.239], [0.242, 2.226, 6.019]], "W": [[3.727, 8.856, 6.019], [6.529, 3.781, 7.337]]}}, "run_times": ["melt and quench on the learned potential PET-MAD-S 1.6 (with VASP's single points, to correct its pressure), 6 runs (99 atoms): 5,469 to 10,273 s each on 4 vCPUs (AMD EPYC).", "r²SCAN+rVV10 relaxation in VASP, 6 runs (99 atoms): 626 to 1,846 s each on 16 vCPUs (AMD EPYC).", "r²SCAN response to a field in VASP, 4 runs (99 atoms): 2,292 to 5,263 s each on 16 vCPUs (AMD EPYC).", "r²SCAN+rVV10 force constants in VASP, 4 runs (99 atoms): 601 to 1,200 s each on 16 vCPUs (AMD EPYC, Intel Xeon).", "r²SCAN+rVV10 elastic constants in VASP, 6 runs (99 atoms): 913 to 1,977 s each on 16 vCPUs (AMD EPYC, Intel Xeon).", "HSE06 levels in VASP, 4 runs (99 atoms): 262 to 434 s each on 16 vCPUs (AMD EPYC, Intel Xeon).", "r²SCAN optical spectrum in VASP, 4 runs (99 atoms): 695 to 904 s each on 16 vCPUs (AMD EPYC).", "r²SCAN response to a field in VASP (again, by damped steps, as the Born charges had missed their sum rule) (99 atoms): 6,047 s on 16 vCPUs (AMD EPYC)."]}